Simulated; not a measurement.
{"formula": "Pd2Ag8Au", "space_group": "C2/m", "property": "electric field gradients and quadrupole couplings", "method": {"name": "r²SCAN", "program": "our DFT code", "known_error": "These runs use's own PAW data, which differ from the ground state's."}, "notes": ["The gradients are for atoms at rest. Vzz is the tensor's principal value of largest size. A coupling is the size of eQVzz/h, for the isotope's tabulated quadrupole moment Q (Stone, IAEA, INDC(NDS)-0833, 2021). A site's number counts its element's sites in the structure's order.", "Spin–orbit coupling is left out, which can move the gradients at and beside Au. In our tests it moved some heavy elements' by next to nothing, and Bi's in Bi₂Se₃ by over half."], "caution": "Some of these results are doubtful; see the notes after them.", "values": {"sites": {"Pd": {"Vzz_1e21_V_per_m2": 1.15, "asymmetry": 0.1, "isotope": "105Pd", "quadrupole_coupling_size_MHz": 18.3, "highest_NQR_line_MHz": 5.49}, "Ag1": {"Vzz_1e21_V_per_m2": -0.95, "asymmetry": 0.54}, "Ag2": {"Vzz_1e21_V_per_m2": -1.35, "asymmetry": 0.07}, "Ag3": {"Vzz_1e21_V_per_m2": 2.02, "asymmetry": 0.44}, "Ag4": {"Vzz_1e21_V_per_m2": -1.39, "asymmetry": 0.8}, "Au": {"Vzz_1e21_V_per_m2": -0.91, "asymmetry": 0.46, "Vzz_axis": "at 51° to its shortest bond (to Ag)", "isotope": "197Au", "quadrupole_coupling_size_MHz": 12.0, "highest_NQR_line_MHz": 6.19}}}, "structure": {"cell": {"a": 14.638, "b": 4.083, "c": 6.408, "beta": 105.15}, "sites": [["Pd", "4i", 0.2727, 0, 0.364], ["Ag", "4i", 0.094, 0, 0.458], ["Ag", "4i", 0.1829, 0, 0.9102], ["Ag", "4i", 0.3609, 0, 0.8112], ["Ag", "4i", 0.4535, 0, 0.2728], ["Au", "2a", 0, 0, 0]], "relaxed_in": "r²SCAN", "starting_structure": "a calculated one from the Alexandria database"}, "ground_state": {"method": "r²SCAN", "program": "our DFT code", "energy_above_hull_meV_per_atom": 11, "magnetic_order": "none"}, "notes_on_the_results": {"notes": ["At Au, a coarser mesh of k-points changes the gradient by 16%.", "By Löwdin's projections in our DFT code, Au's d orbitals hold 9.81 electrons, and dxy + dx²−y² − (dxz + dyz)/2 − dz² is 0.00, with z along the axis of Vzz. These counts move charge from anions to cations, so they compare only between sites with like neighbours, and to about 0.03 electron. A positive imbalance makes Vzz more positive, but uneven p orbitals, which aren't counted, often outweigh it.", "The gradient at Pd is what is left of large parts that cancel. In our repeats of gradients over 0.3 × 10²¹ V/m² that passed our other checks, our DFT code's and VASP's sizes differed by over a quarter at 3 of 36 sites of Pd.", "The gradient at Au is less sure than the known error says. Those of linear gold(I) were 11 to 38% too small, and those of square-planar gold(III) up to 1.9 mm/s off, most of all where the measured one is near zero.", "At Pd, Ag1, Ag2, Ag3 and Ag4, a coarser mesh of k-points may change the gradient by up to a quarter, or by 0.04 × 10²¹ V/m² where it is small.", "Where the asymmetry is near 1, Vzz's sign and axis say little."]}, "run_times": {"this_property": ["Our DFT code, r²SCAN single point with electric field gradients (11 atoms, 1,080 k-points): 28 s on 16 vCPUs (Intel Xeon).", "Our DFT code, r²SCAN single point with electric field gradients on a coarser k-mesh as a check (11 atoms, 540 k-points): 87 s on 4 vCPUs (Intel Xeon).", "Our DFT code, r²SCAN single point (11 atoms, 540 k-points): 22 s on 16 vCPUs (AMD EPYC).", "Together these used 19 vCPU-minutes."]}}